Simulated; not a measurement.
{"series": "Loss of OH from MCl(OH)3 as a radical, in the gas", "what_changes": "the central atom, M", "about": "These values are gathered from the members' own records, and the series may have further members that aren't given here. A pair of members is compared in the methods that have both. The methods disagree on it if two put it in opposite orders, each by more than any stated margin, and it's otherwise too close to tell if one is within that margin. Signs are counted likewise. A percentage is null where the mean size is within the margin. Agreement between methods doesn't show that they're right.", "quantities": [{"quantity": "the reaction's enthalpy at 298 K, in kJ/mol", "methods_and_checks": [{"for": ["TiCl(OH)3", "ZrCl(OH)3", "HfCl(OH)3"], "about": "Single points, in Gaussian bases, on PBE0-D3(BJ) structures, with shared vibrational and spin–orbit terms. CCSD(T) is in a triple-zeta basis, with MP2's correction to quadruple zeta. A member may never have been made. The check that follows covers only the members that are marked as within it. On 30 measured transition metals' bond enthalpies (nearly all to F, Cl or methyl, and none of them to Zr or Hf), ωB97M-V is off by a mean of 18 kJ/mol (4.8%), and passes the marks that were set beforehand."}, {"for": ["SiCl(OH)3", "GeCl(OH)3", "SnCl(OH)3"], "about": "Single points, in Gaussian bases, on PBE0-D3(BJ) structures, with shared vibrational and spin–orbit terms. CCSD(T) is in a triple-zeta basis, with MP2's correction to quadruple zeta. A member may never have been made. The check that follows covers only the members that are marked as within it. On 36 measured main-group bond enthalpies (nearly all to H, halogens or alkyls, and none of them to Ga or In), ωB97M-V is off by a mean of 10 kJ/mol (3.1%), and passes the marks that were set beforehand."}], "members": [{"member": "TiCl(OH)3", "ωB97M-V": 417.8, "PBE0-D3(BJ)": 422.2, "r²SCAN-D4": 451.8, "ωB97M(2)": 434.6, "CCSD(T)": 436.2}, {"member": "ZrCl(OH)3", "ωB97M-V": 521.6, "PBE0-D3(BJ)": 508.2, "r²SCAN-D4": 511.0, "ωB97M(2)": 521.4, "CCSD(T)": 520.5}, {"member": "HfCl(OH)3", "ωB97M-V": 544.6, "PBE0-D3(BJ)": 528.5, "r²SCAN-D4": 532.2, "ωB97M(2)": 543.5, "CCSD(T)": 549.3}, {"member": "SiCl(OH)3", "ωB97M-V": 565.9, "PBE0-D3(BJ)": 538.6, "r²SCAN-D4": 537.0, "ωB97M(2)": 565.3, "CCSD(T)": 565.6}, {"member": "GeCl(OH)3", "ωB97M-V": 420.2, "PBE0-D3(BJ)": 408.5, "r²SCAN-D4": 404.0, "ωB97M(2)": 432.1, "CCSD(T)": 435.2}, {"member": "SnCl(OH)3", "ωB97M-V": 362.1, "PBE0-D3(BJ)": 347.4, "r²SCAN-D4": 344.2, "ωB97M(2)": 371.0, "CCSD(T)": 370.1}], "agreement": {"margin": 4.0, "all methods": {"on_each_member's_sign": {"agree": 6, "disagree": 0}, "on_each_pair's_order": {"agree": 14, "disagree": 0, "too_close_to_tell": 1}}, "PBE0-D3(BJ) against ωB97M-V": {"on_each_member's_sign": {"agree": 6, "disagree": 0}, "on_each_pair's_order": {"agree": 14, "disagree": 0, "too_close_to_tell": 1}, "mean_difference": -13.1, "mean_absolute_difference_as_percent_of_the_mean_size": 3.1, "mean_absolute_difference_in_changes_between_members_as_percent_of_their_mean_size": 11.5}, "r²SCAN-D4 against ωB97M-V": {"on_each_member's_sign": {"agree": 6, "disagree": 0}, "on_each_pair's_order": {"agree": 14, "disagree": 0, "too_close_to_tell": 1}, "mean_difference": -8.67, "mean_absolute_difference_as_percent_of_the_mean_size": 4.2, "mean_absolute_difference_in_changes_between_members_as_percent_of_their_mean_size": 22.7}, "ωB97M(2) against ωB97M-V": {"on_each_member's_sign": {"agree": 6, "disagree": 0}, "on_each_pair's_order": {"agree": 14, "disagree": 0, "too_close_to_tell": 1}, "mean_difference": 5.95, "mean_absolute_difference_as_percent_of_the_mean_size": 1.4, "mean_absolute_difference_in_changes_between_members_as_percent_of_their_mean_size": 9.1}, "CCSD(T) against ωB97M-V": {"on_each_member's_sign": {"agree": 6, "disagree": 0}, "on_each_pair's_order": {"agree": 14, "disagree": 0, "too_close_to_tell": 1}, "mean_difference": 7.45, "mean_absolute_difference_as_percent_of_the_mean_size": 1.7, "mean_absolute_difference_in_changes_between_members_as_percent_of_their_mean_size": 9.8}}}, {"quantity": "the length of the bond that breaks, in Å", "methods_and_checks": ["Relaxed in PBE0-D3(BJ), in the DFT code. On 33 measured gas-phase bond lengths, PBE0-D3(BJ) is off by a mean of 0.009 Å (0.5%), and passes the marks that were set beforehand."], "members": [{"member": "TiCl(OH)3", "PBE0-D3(BJ)": 1.782}, {"member": "ZrCl(OH)3", "PBE0-D3(BJ)": 1.913}, {"member": "HfCl(OH)3", "PBE0-D3(BJ)": 1.908}, {"member": "SiCl(OH)3", "PBE0-D3(BJ)": 1.62}, {"member": "GeCl(OH)3", "PBE0-D3(BJ)": 1.742}, {"member": "SnCl(OH)3", "PBE0-D3(BJ)": 1.942}]}]}